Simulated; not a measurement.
{"formula": "AlP", "crystal": "AlP", "space_group": "F-43m", "property": "how much a point defect lowers the lattice thermal conductivity", "of": {"defect": "Cl on P's site", "site": "4c (0.25, 0.25, 0.25)", "charge": 2, "unpaired_electrons": 0, "guest's_distance_from_that_site_in_r²SCAN_Å": 0.0, "masses_amu": {"Cl": 35.4, "P": 31.0}, "1e20_per_cm3_as_percent_of_the_atoms": 0.2}, "series": ["Defects on P's site in AlP, at a charge of +2, as scatterers of heat", "Cl on P's site in AlP, at each charge, as a scatterer of heat", "Cl on P's site in different crystals, at a charge of +2, as a scatterer of heat"], "method": {"programs": "VASP 6.6.1 for the forces, phono3py 4.13 for three-phonon scattering and the Boltzmann equation, FourPhonon 1.3 for four-phonon scattering, and our own scripts for the sum over the three lowest branches, isotope scattering (by Tamura's formula), relaxations, force constants and T-matrix", "steps": ["The defect's spin and starting structure were taken from a separate search of ours in VASP, among several structures. By that search's energies in r²SCAN, set against HSE06's band edges, this is its stable charge for Fermi levels from 0 to 1.81 eV above the valence-band top, in a gap of 2.28 eV.", "It was relaxed in r²SCAN in supercells of 64 and 216 sites, and from r²SCAN's structure in HSE06 and in PBEsol in 64, each at that method's own lattice constants, in a uniform background charge. Since one k-point can distort a defect in the small supercell, r²SCAN relaxed it there with 4 symmetric ones, and the force that one alone then leaves was taken out of the other two methods' relaxations. Its distances and stretching constants are given for the large supercell in r²SCAN, and for the small one in the other two.", "In each of those, force constants were calculated for the guest and its first neighbours, and for any far-moved or spin-bearing atoms and their neighbours, by moves of ±0.02 Å, with symmetry used for equivalent atoms. In r²SCAN's small supercell that was done for the nearest 17 atoms, out to about the second neighbours, and every method takes the outer ones' part from there. HSE06 and PBEsol take the change from the small supercell to the large one from r²SCAN. Further out, to about 11 Å, the change in the force constants comes from the defect's strain and the pure crystal's third-order constants.", "Each phonon's rate of scattering is the T-matrix's, which holds to all orders for one defect in an endless crystal (after Mingo and others, 2010). It's averaged over the defect's orientations, multiplied by the concentration, and added to the phonon's other rates. A rate that is given for a frequency is a weighted mean over the phonons within about 12% of it, each scaled to it as the fourth power (or within about 20% and as the square, for the pure crystal's). So near a sharp resonance it can be far from the rate at that very frequency. Mass and bonds interfere, so their separate parts don't add up to the whole. A resonance here is a frequency at which one scattering channel's phase shift rises through an odd multiple of π/2, where that channel scatters as strongly as it can. It may be sharp or very broad, and is counted only if the shift goes on by at least 0.1π before it falls back. The shifts are found with the crystal's spectrum smoothed over about 0.2% of its highest frequency, so a resonance that needs a sharper feature of that spectrum, such as a flat band's edge, isn't counted. In 200 tests on coarser grids of frequencies and wavevectors, 96% gave the same result within 3%. In the others the lowest resonance moved by up to 60%, or was found on only one grid.", "The pure crystal was relaxed in each method, at 0 K and with no thermal expansion. HSE06's was relaxed in r²SCAN with the hybrid's change in the forces and stress added, as found in a supercell of 64 atoms.", "Its harmonic force constants come from moving each atom by ±0.02 Å, in r²SCAN in a supercell of 216 atoms. HSE06's and PBEsol's are those, plus the method's own difference from r²SCAN in 64 atoms. Each supercell has one k-point, away from Γ, and a cutoff of 420 eV. The dipoles' long-range part has VASP's Born charges in PBEsol, and the electronic permittivity in r²SCAN from our DFT code. It's multiplied by 1.00 in HSE06 and 0.90 in PBEsol, as fitted to their distant force constants.", "Its third- and fourth-order constants were fitted to the forces in small, randomly shaken supercells, in r²SCAN and in PBEsol. HSE06 has no fit of its own. It takes r²SCAN's, with the third order multiplied by 1.00, the ratio of the two methods' cubic forces in one shaken supercell.", "The conductivity is the lattice's alone, with three-phonon, four-phonon and natural isotope scattering, and is a mean over directions unless one is named. Relaxation times were summed over a mesh of 29,791 wavevectors, except in the three lowest branches, which our own script summed over 6,000 distinct ones that crowd towards Γ. There the three- and four-phonon rates are interpolated, with the three-phonon ones near Γ calculated on meshes two and four times as fine. For longer waves than were calculated, both are taken to fall as the square of the frequency. What the full solution of the Boltzmann equation adds to the relaxation times' result was taken from a mesh of 9,261 wavevectors, and the tunnelling between branches was added."], "known_error": "This method missed our pass mark against measurements at 300 K. For 11 impurities that give few free carriers, r²SCAN's added thermal resistivity is typically off by a factor of 1.6, either way, where the mark was 1.5. The worst three are off by 2.5 to 3, and the conductivity itself typically by 22%. Of 21 pairs of their samples that differ clearly, 15 are in the right order. A twelfth impurity gave no result. It's much worse for dopants that give free carriers. For five in Si, 3C-SiC and GaN, the measured added resistivity is typically four times r²SCAN's, and can be far more, probably because the carriers' own scattering is left out. So these values aren't those of a crystal with that many free carriers. The change in the force constants is cut off beyond the nearest atoms, in every method alike. Against r²SCAN's own forces for a frozen sound wave, on ten dopants, that put the bonds' part of the scattering off by about 10% in the middle of the acoustic band, and by a typical factor of 1.5 (2.7 at worst) at the lowest frequencies tested, either way. Against published calculations of 12 defects, r²SCAN's added resistivity is within 40% for nine. For three shallow dopants it's about two to four times smaller than theirs, which we haven't explained."}, "results": {"r²SCAN": {"mean_conductivity_at_300_K_without_free_carriers_W_per_m_K": {"pure": 107, "1e17 per cm³": 107, "1e18 per cm³": 104, "1e19 per cm³": 89.5, "1e20 per cm³": 52.7, "1e21 per cm³": 18.5}, "defects_per_cm3_that_lower_it_by": {"a tenth": 4.5e+18, "half": 9.5e+19}, "with_1e20_defects_per_cm3": {"fall_at_300_K_percent": 51, "added_thermal_resistivity_at_300_K_m_K_per_kW": 9.7, "conductivity_at_300_K_with_part_of_the_scattering_W_per_m_K": {"the change of mass alone": 106, "the change of the bonds alone": 53.7}, "other_conductivities_W_per_m_K": {"at 200 K": {"pure": 195, "with_defects": 74.3}, "at 400 K": {"pure": 73.8, "with_defects": 41.5}, "at 600 K": {"pure": 44.3, "with_defects": 29.0}, "with boundaries that limit free paths to 20 nm, at 300 K": {"pure": 14.5, "with_defects": 11.7}, "with boundaries that limit free paths to 100 nm, at 300 K": {"pure": 37.5, "with_defects": 23.8}, "with boundaries that limit free paths to 1000 nm, at 300 K": {"pure": 76.3, "with_defects": 37.1}}, "below_which_half_of_the_heat_is_carried_by_relaxation_times_at_300_K": {"frequency_THz": {"pure": 3.4}, "free_path_nm": {"pure": 190}}, "mean_scattering_rates_of_phonons_at_300_K_per_ns": {"1 THz": {"by_the_defects": 0.44, "by_their_mass_alone": 0.00093, "by_their_bonds_alone": 0.43, "in_the_pure_crystal": 2.7}, "1.5 THz": {"by_the_defects": 3.2, "by_their_mass_alone": 0.0052, "by_their_bonds_alone": 3.1, "in_the_pure_crystal": 5.5}, "2 THz": {"by_the_defects": 24, "by_their_mass_alone": 0.019, "by_their_bonds_alone": 22, "in_the_pure_crystal": 6.9}, "3 THz": {"by_the_defects": 55, "by_their_mass_alone": 0.16, "by_their_bonds_alone": 76, "in_the_pure_crystal": 25}, "4 THz": {"by_the_defects": 29, "by_their_mass_alone": 0.82, "by_their_bonds_alone": 27, "in_the_pure_crystal": 40}, "6 THz": {"by_the_defects": 45, "by_their_mass_alone": 0.89, "by_their_bonds_alone": 41, "in_the_pure_crystal": 56}}}, "lowest_resonance": {"frequency_THz": 2.5}, "the_guest's_neighbours": [{"to": "4 Al", "distance_Å": 2.66, "stretching_constant_eV_per_Å2": -0.7}], "P's_neighbours_in_the_pure_crystal": [{"to": "4 Al", "distance_Å": 2.37, "stretching_constant_eV_per_Å2": 6.3}], "principal_stiffnesses_against_moving_that_atom_alone_eV_per_Å2": {"Cl": [2.4, 2.4, 2.4], "P in the pure crystal": [12.5, 12.5, 12.5]}}, "HSE06": {"mean_conductivity_at_300_K_without_free_carriers_W_per_m_K": {"pure": 107, "1e17 per cm³": 106, "1e18 per cm³": 103, "1e19 per cm³": 87.9, "1e20 per cm³": 51.9, "1e21 per cm³": 18.3}, "defects_per_cm3_that_lower_it_by": {"a tenth": 3.9e+18, "half": 9.2e+19}, "with_1e20_defects_per_cm3": {"fall_at_300_K_percent": 52, "added_thermal_resistivity_at_300_K_m_K_per_kW": 9.9, "conductivity_at_300_K_with_part_of_the_scattering_W_per_m_K": {"the change of mass alone": 106, "the change of the bonds alone": 52.4}, "other_conductivities_W_per_m_K": {"at 200 K": {"pure": 194, "with_defects": 73.3}, "at 400 K": {"pure": 73.2, "with_defects": 40.7}, "at 600 K": {"pure": 44.3, "with_defects": 28.5}, "with boundaries that limit free paths to 20 nm, at 300 K": {"pure": 14.3, "with_defects": 11.5}, "with boundaries that limit free paths to 100 nm, at 300 K": {"pure": 36.7, "with_defects": 23.4}, "with boundaries that limit free paths to 1000 nm, at 300 K": {"pure": 75.0, "with_defects": 36.2}}, "below_which_half_of_the_heat_is_carried_by_relaxation_times_at_300_K": {"frequency_THz": {"pure": 3.2}, "free_path_nm": {"pure": 220}}, "mean_scattering_rates_of_phonons_at_300_K_per_ns": {"1 THz": {"by_the_defects": 0.47, "by_their_mass_alone": 0.00094, "by_their_bonds_alone": 0.47, "in_the_pure_crystal": 2.7}, "1.5 THz": {"by_the_defects": 3.6, "by_their_mass_alone": 0.0052, "by_their_bonds_alone": 3.5, "in_the_pure_crystal": 5.5}, "2 THz": {"by_the_defects": 29, "by_their_mass_alone": 0.019, "by_their_bonds_alone": 27, "in_the_pure_crystal": 6.8}, "3 THz": {"by_the_defects": 46, "by_their_mass_alone": 0.17, "by_their_bonds_alone": 62, "in_the_pure_crystal": 24}, "4 THz": {"by_the_defects": 29, "by_their_mass_alone": 0.85, "by_their_bonds_alone": 27, "in_the_pure_crystal": 42}, "6 THz": {"by_the_defects": 44, "by_their_mass_alone": 0.9, "by_their_bonds_alone": 41, "in_the_pure_crystal": 55}}}, "lowest_resonance": {"frequency_THz": 2.5}, "the_guest's_neighbours": [{"to": "4 Al", "distance_Å": 2.64, "stretching_constant_eV_per_Å2": -0.6}], "P's_neighbours_in_the_pure_crystal": [{"to": "4 Al", "distance_Å": 2.37, "stretching_constant_eV_per_Å2": 6.5}], "principal_stiffnesses_against_moving_that_atom_alone_eV_per_Å2": {"Cl": [2.4, 2.4, 2.4], "P in the pure crystal": [12.7, 12.7, 12.7]}}, "PBEsol": {"mean_conductivity_at_300_K_without_free_carriers_W_per_m_K": {"pure": 84.3, "1e17 per cm³": 84.1, "1e18 per cm³": 82.2, "1e19 per cm³": 71.8, "1e20 per cm³": 45.4, "1e21 per cm³": 18.3}, "defects_per_cm3_that_lower_it_by": {"a tenth": 5.6e+18, "half": 1.3e+20}, "with_1e20_defects_per_cm3": {"fall_at_300_K_percent": 46, "added_thermal_resistivity_at_300_K_m_K_per_kW": 10, "conductivity_at_300_K_with_part_of_the_scattering_W_per_m_K": {"the change of mass alone": 83.6, "the change of the bonds alone": 45.2}, "other_conductivities_W_per_m_K": {"at 200 K": {"pure": 153, "with_defects": 66.8}, "at 400 K": {"pure": 57.6, "with_defects": 34.8}, "at 600 K": {"pure": 34.6, "with_defects": 23.9}, "with boundaries that limit free paths to 20 nm, at 300 K": {"pure": 12.0, "with_defects": 9.71}, "with boundaries that limit free paths to 100 nm, at 300 K": {"pure": 28.6, "with_defects": 18.6}, "with boundaries that limit free paths to 1000 nm, at 300 K": {"pure": 57.2, "with_defects": 29.9}}, "below_which_half_of_the_heat_is_carried_by_relaxation_times_at_300_K": {"frequency_THz": {"pure": 2.6}, "free_path_nm": {"pure": 310}}, "mean_scattering_rates_of_phonons_at_300_K_per_ns": {"1 THz": {"by_the_defects": 0.34, "by_their_mass_alone": 0.0012, "by_their_bonds_alone": 0.33, "in_the_pure_crystal": 3.0}, "1.5 THz": {"by_the_defects": 2.2, "by_their_mass_alone": 0.0067, "by_their_bonds_alone": 2.2, "in_the_pure_crystal": 6.0}, "2 THz": {"by_the_defects": 12, "by_their_mass_alone": 0.026, "by_their_bonds_alone": 12, "in_the_pure_crystal": 7.8}, "3 THz": {"by_the_defects": 94, "by_their_mass_alone": 0.31, "by_their_bonds_alone": 100, "in_the_pure_crystal": 37}, "4 THz": {"by_the_defects": 35, "by_their_mass_alone": 1.1, "by_their_bonds_alone": 43, "in_the_pure_crystal": 71}, "6 THz": {"by_the_defects": 50, "by_their_mass_alone": 0.89, "by_their_bonds_alone": 48, "in_the_pure_crystal": 87}}}, "lowest_resonance": {"frequency_THz": 2.8}, "the_guest's_neighbours": [{"to": "4 Al", "distance_Å": 2.64, "stretching_constant_eV_per_Å2": -0.3}], "P's_neighbours_in_the_pure_crystal": [{"to": "4 Al", "distance_Å": 2.37, "stretching_constant_eV_per_Å2": 6.3}], "principal_stiffnesses_against_moving_that_atom_alone_eV_per_Å2": {"Cl": [2.3, 2.3, 2.3], "P in the pure crystal": [11.8, 11.8, 11.8]}}}, "agreement": "At 300 K, 1e20 of these defects per cm³ lower the mean conductivity by 51% in r²SCAN, 52% in HSE06 and 46% in PBEsol. So the methods agree closely on the added resistivity, whose largest value is 1.05 times the smallest. Beside that of the P that it replaces, the guest's mean stiffness is 81% lower in r²SCAN, 81% lower in HSE06 and 80% lower in PBEsol. In every method the change of the bonds alone scatters more than that of mass. The lowest resonance is at 2.5 THz in r²SCAN, 2.5 THz in HSE06 and 2.8 THz in PBEsol.", "structure": {"host": {"cell_in_Å": {"r²SCAN": {"a": 5.473}, "HSE06": {"a": 5.47}, "PBEsol": {"a": 5.471}}, "sites_in_r²SCAN": [["Al", "4a", 0.0, 0.0, 0.0], ["P", "4c", 0.25, 0.25, 0.25]], "starting_structure": "a measured one from the Crystallography Open Database"}, "the_guest's_place_in_r²SCAN_as_fractions_of_the_cell": [0.25, 0.25, 0.25], "nearby_atoms_in_r²SCAN_in_Å_from_the_guest_with_x_along_a_and_y_in_the_plane_of_a_and_b": [["Cl", 0.0, 0.0, 0.0], ["Al", 1.53, 1.53, -1.53], ["Al", -1.54, -1.54, -1.53], ["Al", 1.53, -1.54, 1.54], ["Al", -1.54, 1.53, 1.54], ["P", 2.74, 2.74, 0.03], ["P", -2.75, 0.02, -2.74], ["P", -0.03, 2.74, -2.74], ["P", 2.74, 0.02, 2.75], ["P", 2.74, -2.75, -0.02], ["P", 0.02, -2.75, -2.74], ["P", 2.74, -0.03, -2.74], ["P", -2.75, 2.74, -0.02], ["P", 0.02, 2.74, 2.75], ["P", -2.75, -2.75, 0.03], ["P", -0.03, -2.75, 2.75], ["P", -2.75, -0.03, 2.75]]}, "notes": {"on all the methods": ["These values are for this defect alone, spread at random, with no clusters or precipitates. The higher concentrations may be far more than the crystal can dissolve.", "A charged defect comes with free carriers or with other defects that balance its charge, and their own scattering is left out, as is any heat that carriers conduct. For a shallow dopant, the free carriers can scatter more than the dopant does.", "The charge's pull on the ions is included only within the supercell. In 16 tests in r²SCAN, carrying it on to 11 Å by Coulomb's law typically raised the added resistivity by about 10% (from −4 to +21%), so it's probably a little low here, unless other charges screen that pull. The rates at the lowest frequencies typically rose by half, and at most nearly threefold, while some others fell. In 56 more tests it moved the lowest resonance by over 10% in about a tenth, and at most by a factor of two.", "Spin–orbit coupling is left out.", "In r²SCAN, the added resistivity at 1e20 per cm³ changes by 0.12% without the finest mesh of wavevectors, by relaxation times, and by 5.5% if the second neighbours' own force constants come from the strain alone.", "The pure crystal's own force constants and scattering rates were calculated once beforehand, in 86 core-hours, which the runs below leave out.", "VASP prints its BRMIX warning once in a charged cell's first, rough run, since that starts from neutral atoms' density. That one is harmless."]}, "run_times": ["r²SCAN relaxation in VASP, 2 runs (64 to 216 atoms): 543 to 790 s each on 32 vCPUs (AMD EPYC).", "r²SCAN relaxation in VASP (64 atoms): 38 s on 16 vCPUs (AMD EPYC).", "r²SCAN force constants in VASP (64 atoms): 433 s on 16 vCPUs (AMD EPYC).", "the change in the force constants, and the supercell's stability, 4 runs: 1 to 2 s each on 4 vCPUs (AMD EPYC, Intel Xeon).", "r²SCAN force constants in VASP, 2 runs (216 atoms): 951 to 1,652 s each on 32 vCPUs (AMD EPYC).", "the T-matrix, and the Boltzmann equation in phono3py, 3 runs: 306 to 378 s each on 16 vCPUs (AMD EPYC, Intel Xeon).", "the scattering's phase shifts, for any resonances, 3 runs: 64 to 94 s each on 16 vCPUs (AMD EPYC, Intel Xeon).", "HSE06 relaxation in VASP (64 atoms): 224 s on 16 vCPUs (AMD EPYC).", "HSE06 force constants in VASP (64 atoms): 965 s on 16 vCPUs (AMD EPYC).", "PBEsol relaxation in VASP (64 atoms): 95 s on 16 vCPUs (AMD EPYC).", "PBEsol force constants in VASP (64 atoms): 140 s on 16 vCPUs (AMD EPYC)."]}